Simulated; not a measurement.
{"formula": "Zn2Si2As3P", "space_group": "C2", "property": "point defect", "of": {"defect": "interstitial H"}, "method": {"name": "r²SCAN supercell at one k-point, searched from several starting structures in PBEsol, corrected for its size, and set against HSE06's band edges", "program": "VASP 6.6.1, with our DFT code for the band edges and the permittivity, and pydefect 0.10.1 for the correction", "known_error": "Hydrogen's levels were 0.07 eV from measured ones on average in eight semiconductors; formation energies were 0.5 eV off for Schottky and Frenkel pairs, nearly all in halides, and a like calculation of neutral oxygen vacancies was 0.8 eV off."}, "notes": ["Charges from +1 to −1 were calculated, in a supercell of 48 atoms whose images lie 10.3 Å apart. There, at one mean-value k-point, away from Γ, VASP relaxed eleven defect structures with PBEsol, and then, with r²SCAN, the best at each charge that the defect held. A relaxation stops, often at its first step in the second functional, once it is predicted to gain under 4 meV more in the first or 8 meV in the second, and that gain is counted. One that runs out of steps may have up to 50 meV left. The size correction (after Kumagai and Oba) uses a static permittivity of 12.2 to 12.3 by axis.", "H₂ is taken as no richer than at 1000 K and 1 bar, and all else is at 0 K.", "Only its likeliest places were calculated, so a lower one may have been missed. Only the nearest neighbours are listed, so longer bonds may be left out.", "The remaining notes are on the crystal's structure and ground state.", "The gap in r²SCAN is typically 20 to 30% too narrow, by our tests."], "structure": {"cell": {"a": 12.112, "b": 5.557, "c": 5.537, "beta": 116.85}, "sites": [["Zn", "4c", 0.1212, 0, 0.8621], ["Si", "4c", 0.1232, 0.514, 0.3786], ["As", "2a", 0, 0.2726, 0], ["As", "4c", 0.2499, 0.7599, 0.2611], ["P", "2b", 0, 0.74, 0.5]], "relaxed_in": "r²SCAN", "starting_structure": "a calculated one from the Materials Project"}, "values": {"host_band_gap_eV": 1.79, "stable_charges": [1, -1], "transition_levels": [{"charges": "+1/-1", "above_valence_band_eV": 0.94, "below_conduction_band_eV": 0.85}], "formation_energy_with_fermi_level_at_valence_band_top_eV": {"+1": 0.96, "-1": 2.84}, "formation_energy_with_fermi_level_in_mid_gap_eV": 1.85, "growth_for_these_energies": {"favours_the_defect": "most", "chemical_potentials_from_elements_at_0_K_eV": {"H": -0.71}, "in_equilibrium_with": ["H₂ gas at 1000 K and 1 bar"]}}, "ground_state": {"method": "r²SCAN", "program": "our DFT code", "energy_above_hull_meV_per_atom": 4, "magnetic_order": "none"}, "notes_on_the_results": {"notes": ["Aligned by the mean electrostatic potential, HSE06's valence-band top lies 0.24 eV below r²SCAN's, and its conduction-band bottom 0.12 eV above r²SCAN's, whose gap is 1.43 eV with the supercell's settings. Unless it is said below, a deep level stays put while those edges move, so its depth changes by that edge's shift.", "The level (+1/−1) takes more than one electron at once (negative U), and there the charge 0 lies 0.82 eV higher by a hydrogen-like estimate.", "At a charge of +1, it has 1 P at 1.43 Å. At a charge of −1, it has 1 Si at 1.50 Å."]}, "run_times": {"this_property": ["Our DFT code, r²SCAN single point (8 atoms, 60 k-points): 9 s on 4 vCPUs (AMD EPYC).", "Our DFT code, HSE06 single point with band energies (8 atoms, 5×5×5 k-mesh, bands at 3 k-points): 1.8 min on 16 vCPUs (AMD EPYC).", "Our DFT code, r²SCAN single point with band energies (8 atoms, 135 k-points, bands at 4 k-points): 13 s on 4 vCPUs (AMD EPYC).", "Our DFT code, r²SCAN DFPT Γ-point phonons, permittivity and Born charges with their ground state (8 atoms, 128 k-points, 9×9×9 k-mesh for the density and further k-points of its own for the field's response): 88 s on 16 vCPUs (AMD EPYC).", "pydefect, finite-size charge corrections, 11 runs: 2 s each on 4 vCPUs (Intel Xeon), summing to 22 s.", "Its runs, timed or not, include those on the perfect crystal, and any on an element, but not those behind its hull of competing phases."]}}